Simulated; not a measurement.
{"formula": "Y3CuGeS7", "space_group": "P6_3", "property": "elastic stiffness", "method": {"name": "r²SCAN, from the stresses under strains of about 1% with the atoms relaxed, at 0 K", "program": "dft", "known_error": "In our tests of r²SCAN on semiconductors and insulators without moments, the bulk modulus was typically 6% from the measured one (167 crystals), and the shear modulus 4%, mostly too high (57)."}, "notes": ["The constants are the independent ones, in Voigt's notation, with x along a and y in the plane of a and b.", "The first three moduli are a polycrystal's, as Hill's means of Reuss's and Voigt's bounds, and they give the sound speeds and the Debye temperature. The hydrostatic bulk modulus is a single crystal's, in the limit of zero pressure. The minimum conductivity is Cahill's estimate of what vibrations alone would carry in the same solid fully disordered, at high temperature, and isn't the crystal's.", "An elastically stable crystal can still have unstable vibrations.", "The remaining notes are on the crystal's structure and ground state.", "r²SCAN puts Cu's and Ag's filled d levels too high, so such a compound's gap is typically 0.6 to 1.1 eV too narrow, and can close."], "structure": {"cell": {"a": 9.844, "c": 5.855}, "sites": [["Y", "6c", 0.1359, 0.3582, 0], ["Cu", "2a", 0, 0, 0.0673], ["Ge", "2b", "1/3", "2/3", 0.4185], ["S", "2b", "1/3", "2/3", 0.7929], ["S", "6c", 0.0987, 0.577, 0.2593], ["S", "6c", 0.1013, 0.2581, 0.5462]], "relaxed_in": "r²SCAN", "starting_structure": "a calculated one from the Materials Project"}, "values": {"bulk_modulus_GPa": 65.9, "shear_modulus_GPa": 32.5, "young_modulus_GPa": 83.8, "poisson_ratio": 0.29, "elastically_stable": true, "elastic_constants_GPa": {"C11": 130, "C12": 41.7, "C13": 54.3, "C33": 65.0, "C44": 39.9}, "density_g_per_cm3": 4.24, "hydrostatic_bulk_modulus_GPa": 62.3, "bulk_modulus_bounds_GPa": [62.3, 69.5], "shear_modulus_bounds_GPa": [28.6, 36.4], "universal_anisotropy_index": 1.5, "bulk_over_shear_modulus": 2.03, "young_moduli_along_x_y_z_GPa": [84.4, 84.4, 30.6], "linear_compressibilities_along_x_y_z_per_TPa": [2.04, 2.04, 12.0], "longitudinal_sound_speed_km_per_s": 5.08, "transverse_sound_speed_km_per_s": 2.77, "mean_sound_speed_km_per_s": 3.09, "debye_temperature_K": 336, "minimum_lattice_thermal_conductivity_W_per_m_K": 0.79}, "measured": ["Measured: density 4.314 g/cm³ (hexagonal, calculated from lattice parameters, X-ray diffraction).", "Measured: density 4.314 g/cm³ (hexagonal, calculated from X-ray cell)."], "ground_state": {"method": "r²SCAN", "program": "dft", "energy_above_hull_meV_per_atom": 0, "magnetic_order": "none"}, "run_times": {"this_property": ["r²SCAN relaxation in a fixed cell for the elastic constants, 5 runs (24 atoms, 45 k-points): from 12 s (2 steps) to 44 s (5 steps) on 16 vCPUs (AMD EPYC), summing to 2.5 min."]}}